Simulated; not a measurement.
{"formula": "GaF3", "space_group": "R-3c", "property": "point defect", "of": {"defect": "Si on Ga's site"}, "method": {"name": "HSE06 supercell at one k-point, with the atoms held where r²SCAN left them after a search in PBEsol, and corrected for its size", "program": "VASP 6.6.1, with our DFT code for the band gap and the permittivities, and pydefect 0.10.1 for the correction"}, "notes": ["Charges from +1 to −1 were calculated, in a supercell of 64 atoms whose images lie 9.9 Å apart. There, at one mean-value k-point, away from Γ, VASP relaxed nine defect structures with PBEsol, and then, with r²SCAN, the best at each charge that the defect held. A relaxation stops, often at its first step in the second functional, once it is predicted to gain under 4 meV more in the first or 8 meV in the second, and that gain is counted. One that runs out of steps may have up to 50 meV left. The size correction (after Kumagai and Oba) uses a static permittivity of 5.8 to 6.6 by axis.", "Only the nearest neighbours are listed, so longer bonds may be left out.", "The remaining notes are on the crystal's structure and ground state.", "The gap of a halide in r²SCAN is typically 25 to 35% too narrow, by our tests."], "caution": "Some of these results are doubtful; see the notes after them.", "values": {"host_band_gap_eV": 7.75, "stable_charges": [1, 0], "further_charges_may_be_stable": true, "transition_levels": [{"charges": "+1/0", "above_valence_band_eV": null, "below_conduction_band_eV": null}]}, "structure": {"cell": {"a": 4.936, "c": 13.1}, "sites": [["Ga", "6b", 0, 0, 0], ["F", "18e", 0.3805, 0, 0.25]], "relaxed_in": "r²SCAN", "starting_structure": "a measured one from the Crystallography Open Database"}, "ground_state": {"method": "r²SCAN", "program": "our DFT code", "energy_above_hull_meV_per_atom": 0, "magnetic_order": "none"}, "notes_on_the_results": {"notes": ["VASP then ran HSE06 on two of the defect's structures and on the perfect cell, with the atoms held. Those are the states that were stable in r²SCAN or might become so, and the hybrid hasn't tested any other charge. The valence-band top is the perfect cell's highest level, moved by r²SCAN's step from its k-point to the true top, and the gap of 7.7 eV is HSE06's by our DFT code.", "As the Fermi level rises through the gap, the defect's charge goes from +1 to 0. (+1/0) isn't settled: at a charge of 0, the study in r²SCAN, with self-interaction taken out, traps its electron, and the hybrid binds it less than that study does, and by under 0.6 eV if at all, on a structure from that study. It isn't known whether the defect can turn negative.", "Counting from the valence-band top, the study from r²SCAN's energies, in the same gap, has (+1/0) at 7.02 eV. That study's energy at a charge of 0 isn't plain r²SCAN's, whose self-interaction tends to spread a carrier. The trapped electron's energy is taken from its orbital, as calculated in the same structure without that carrier.", "At a charge of +1, it has 6 F at 1.71 Å, where Ga had 6 F at 1.89 Å.", "With self-interaction taken out, the study in r²SCAN traps an electron 0.73 eV from the conduction-band bottom, at a charge of 0. Methods can differ by half an eV or more on such a carrier, even on one structure.", "At a charge of −1 the extra electrons spread widely from each of the search's usual starting structures that settled in PBEsol, whose conduction band lies too low. So three distorted starting structures were relaxed again at a k-point where that band lies 0.72 eV higher. The lowest structure that kept those electrons localised was relaxed in r²SCAN at the usual k-point, and kept them there too.", "These further numbers aren't settled. A state at a charge of 0 isn't counted, since a carrier is bound less than in r²SCAN with its self-interaction taken out. If it is counted, then by HSE06's own states, at +1 and 0, (+1/0) lies 0.33 eV inside the conduction band.", "No starting structure put a second electron into the first one's distortion, so a state with two may lie lower than any here, which would deepen its level or add one.", "HSE06 often makes so wide a gap too narrow, by a few tenths of an eV or, in the widest, by over 2 eV, so levels may lie further from one edge or both than is given, and one just inside the true gap may be missed."], "on_the_method": {"known_error": "Twenty donors' levels were 0.13 eV from measured ones on average, but the eight deeper than 0.1 eV were 0.3 off and the worst 1.2."}}, "run_times": {"this_property": ["Our DFT code, r²SCAN single point (8 atoms, 100 k-points): 3 s on 4 vCPUs (AMD EPYC 9R45).", "Our DFT code, HSE06 single point with band energies (8 atoms, 4×4×4 k-mesh, bands at 2 k-points): 14 s on 16 vCPUs (Intel Xeon).", "Our DFT code, r²SCAN single point with band energies (8 atoms, 6×6×6 k-mesh, bands at 4 k-points): 5 s on 4 vCPUs (Intel Xeon).", "Our DFT code, r²SCAN DFPT Γ-point phonons, permittivity and Born charges with their ground state (8 atoms, 100 k-points, further k-points of its own for the field's response): 25 s on 4 vCPUs (AMD EPYC).", "pydefect, finite-size charge corrections, 14 runs: 1 to 4 s each on 4 vCPUs, summing to 32 s.", "Its runs, timed or not, include those on the perfect crystal, and the semilocal search for the defect's structures."]}}